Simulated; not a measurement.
{"formula": "C24H36N2NiO8", "space_group": "P1", "property": "refractive index and optical absorption", "method": {"name": "r²SCAN+rVV10 by independent particles, moved to HSE06's gap, without excitons, local fields, phonons or spin–orbit coupling", "program": "dft", "known_error": "We have no test on magnets, and in our tests on 54 other crystals with direct gaps over 1.2 eV, it missed the refractive index measured below the gap by 3% on average."}, "notes": ["In a magnet one shift for all transitions is crude, and those within an ion's own shell, which colour many such crystals, are missing.", "The onsets share the error of HSE06's gap. In our tests on 44 magnetic insulators of 3d metals, HSE06 missed the measured gap, mostly an edge of absorption, by 0.7 eV on average, and was usually too wide.", "Coordinates of k are in the reciprocal axes of the conventional cell.", "The remaining notes are on the crystal's structure and ground state.", "Without a U, the gap in r²SCAN+rVV10 of a compound with moments on an open d shell can be several times too narrow.", "r²SCAN+rVV10 can choose the wrong magnetic order, or give one to a crystal that really has none."], "caution": "The crystal's structure or ground state is in some doubt; see the notes after the results.", "values": {"refractive_index_at_long_wavelengths": 1.63, "electronic_permittivity": 2.64, "refractive_index_at_589_nm": 1.65, "refractive_index_at_589_nm_by_polarisation": {"at 3° from b": 1.61, "at 36° from a": 1.65, "at 34° from c": 1.68}, "birefringence_at_long_wavelengths": 0.064, "birefringence_at_589_nm": 0.071, "abbe_number": 44, "onset_of_direct_absorption_at_1_per_μm_eV": 5.59, "onset_above_band_gap_eV": 0.62, "onset_of_direct_absorption_at_10_per_μm_eV": 6.42, "direct_absorption_at_589_nm_per_μm": 0, "efficiency_of_an_ideal_solar_cell_0.5_μm_thick_by_direct_absorption_percent": 0.0}, "structure": {"cell": {"a": 7.108, "b": 8.546, "c": 10.73, "alpha": 70.83, "beta": 83, "gamma": 84.66}, "sites": [["N", "1a", -0.0085, -0.0081, 0.0009], ["N", "1a", 0.2374, 0.4364, 0.7627], ["H", "1a", -0.0101, 0.8543, 0.2052], ["H", "1a", 0.0471, 0.6187, 0.8077], ["H", "1a", 0.1719, 0.6262, 0.5859], ["H", "1a", 0.1691, 0.8482, 0.9041], ["H", "1a", 0.2098, 0.5222, 0.9266], ["H", "1a", 0.2404, 0.4682, 0.4323], ["H", "1a", 0.2884, 0.6725, 0.7728], ["H", "1a", 0.266, 0.7271, 0.1101], ["H", "1a", 0.2856, 0.9495, 0.6654], ["H", "1a", 0.2891, 0.2834, 0.5604], ["H", "1a", 0.342, 0.1931, 0.0698], ["H", "1a", 0.341, 0.8294, 0.2114], ["H", "1a", 0.3713, 0.9197, 0.0358], ["H", "1a", 0.4415, 0.4506, 0.5158], ["H", "1a", 0.4428, 0.1379, 0.2483], ["H", "1a", 0.4846, 0.394, 0.8572], ["H", "1a", 0.5225, 0.0648, 0.4784], ["H", "1a", 0.5288, 0.4683, 0.6837], ["H", "1a", 0.548, 0.5174, 0.024], ["H", "1a", 0.5849, 0.8138, 0.3472], ["H", "1a", 0.6337, 0.7501, 0.8187], ["H", "1a", 0.6331, 0.6513, 0.1886], ["H", "1a", 0.6369, 0.9356, 0.7334], ["H", "1a", 0.7468, 0.5158, 0.9626], ["H", "1a", 0.7103, 0.9982, 0.9571], ["H", "1a", 0.731, 0.955, 0.1269], ["H", "1a", 0.7372, 0.7135, 0.5558], ["H", "1a", 0.8224, 0.3861, 0.246], ["H", "1a", 0.8437, 0.2257, 0.7156], ["H", "1a", 0.8843, 0.4964, 0.7135], ["H", "1a", 0.8817, 0.9718, 0.3928], ["H", "1a", 0.9428, 0.9082, 0.8455], ["H", "1a", 0.9727, 0.2835, 0.4572], ["H", "1a", 0.9601, 0.9008, 0.6216], ["H", "1a", 0.9533, 0.1552, 0.1693], ["H", "1a", 0.9633, 0.7467, 0.9985], ["Ni", "1a", 0.104, 0.2191, 0.8799], ["C", "1a", 0.019, 0.8648, 0.934], ["C", "1a", 0.0235, 0.9906, 0.4112], ["C", "1a", 0.0683, 0.9504, 0.5409], ["C", "1a", 0.0838, 0.9383, 0.1283], ["C", "1a", 0.0956, 0.095, 0.1673], ["C", "1a", 0.157, 0.0573, 0.3042], ["C", "1a", 0.172, 0.4905, 0.6252], ["C", "1a", 0.1937, 0.5712, 0.8207], ["C", "1a", 0.2488, 0.9765, 0.5652], ["C", "1a", 0.2774, 0.8489, 0.1195], ["C", "1a", 0.2945, 0.4177, 0.5293], ["C", "1a", 0.3372, 0.0839, 0.3293], ["C", "1a", 0.3825, 0.0428, 0.4593], ["C", "1a", 0.4411, 0.3863, 0.7653], ["C", "1a", 0.4783, 0.2057, 0.7715], ["C", "1a", 0.6734, 0.6993, 0.3688], ["C", "1a", 0.6974, 0.6081, 0.2813], ["C", "1a", 0.7344, 0.2115, 0.0092], ["C", "1a", 0.7592, 0.6431, 0.4866], ["C", "1a", 0.7866, 0.0296, 0.0274], ["C", "1a", 0.8052, 0.4583, 0.3136], ["C", "1a", 0.87, 0.4944, 0.5179], ["C", "1a", 0.8904, 0.401, 0.4315], ["C", "1a", 0.9662, 0.4397, 0.6441], ["O", "1a", 0.2042, 0.2121, 0.0629], ["O", "1a", 0.3427, 0.1111, 0.8195], ["O", "1a", 0.5711, 0.2492, 0.052], ["O", "1a", 0.6466, 0.5937, 0.9816], ["O", "1a", 0.6404, 0.1552, 0.7354], ["O", "1a", 0.6544, 0.8236, 0.7277], ["O", "1a", 0.8574, 0.3169, 0.9493], ["O", "1a", 0.976, 0.2626, 0.7047]], "relaxed_in": "r²SCAN+rVV10", "starting_structure": "a measured one from the Crystallography Open Database"}, "ground_state": {"method": "r²SCAN+rVV10", "program": "dft", "energy_above_hull_meV_per_atom": 135, "magnetic_order": "ferromagnetic", "kind_of_order_is_decided_in_this_method": false}, "notes_on_the_results": {"notes": ["Every transition is moved up by 1.62 eV, which makes the least direct gap 5.08 eV, as in HSE06. The band gap in HSE06 is 4.97 eV, and without a phonon or the flip of a spin nothing is absorbed between the two.", "The transition across r²SCAN+rVV10's least direct gap, at the zone-boundary point k = (0.5, 0.5, 0), is forbidden or nearly so: its Kane energy 2|p|²/m is under 0.01 eV. The first transition at that point whose mean Kane energy is 1 eV or more lies 1.38 eV higher.", "Direct absorption that is under 1 per μm, but can still matter in a thick piece, begins at the least direct gap of 5.08 eV.", "Some polarisation reaches 1 per μm at 5.28 eV, and at 6.00 eV all of them do, a spread of 0.72 eV. The first polarisation lies at 27° from c and the last at 45° from a, 76° apart. In between, the strongest absorption falls back to 0.65 per μm, at 5.40 eV.", "Up to 12 eV, the mean ε₂, smoothed by 0.1 eV, has peaks of 5.7 at 6.8 eV and 0.99 at 8.6 eV.", "The remaining notes are on the crystal's structure and ground state.", "Its volume ends 7% smaller than in the measured structure from which it began. The calculation leaves out thermal and zero-point expansion.", "The magnetic order is undecided, since the lowest states are too close to rank with confidence. The spins lie 7.1 Å or more apart and hardly couple, so they would be paramagnetic at all but the lowest temperatures."]}, "run_times": {"this_property": ["HSE06 single point with band energies (71 atoms, 18 k-points, bands at 6 k-points, spin-polarised): 2.5 min on 32 vCPUs (Intel Xeon).", "r²SCAN+rVV10 single point with independent-particle optics (71 atoms, 72 k-points, 268 bands, k·p interpolation between the k-points, spin-polarised): 10 min on 16 vCPUs (Intel Xeon).", "r²SCAN+rVV10 single point with independent-particle optics (71 atoms, 72 k-points, 1 k-point for the optics, 101 empty bands, spin-polarised): 7.0 min on 16 vCPUs (Intel Xeon).", "Together these used 6.0 vCPU-hours."]}}